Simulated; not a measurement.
{"formula": "Ba3GaN3", "space_group": "P6_3/m", "property": "phonon spectrum", "method": {"name": "harmonic phonons by finite displacements in r²SCAN", "program": "The DFT code for the forces and phonopy 4.13 for the interpolation, with our own scripts for the force constants and sums", "known_error": "In our tests of r²SCAN on insulators without moments, the highest optical frequency at Γ, without any longitudinal shift, was typically 1.3% from the measured one (91 crystals) and the entropy at 298 K 1.2% (62), with nine in ten within about 6 and 4%, but one soft polar mode was 30% too low."}, "notes": ["The force constants are from frozen waves at 4 distinct wavevectors, on a superlattice that is at least 11 Å across.", "The LO–TO splitting is from Born charges and ε∞ found by perturbation theory with r²SCAN.", "The optical frequencies at Γ are without the shift of the longitudinal modes.", "The sums over the modes are given whether or not the crystal survives to each temperature, and leave out anharmonicity and thermal expansion.", "An instability between the calculated wavevectors could be missed, as could a weak one to a uniform strain.", "The Debye temperature is that of a Debye spectrum with the same mean frequency, and can lie far from the usual one, which rests on the sound waves.", "The dispersion's lines are in the reciprocal axes of the conventional cell, and run from Γ up to the wave that doubles the primitive cell. A point with * is interpolated, which is least sure for the lowest branches, and can make a real mode imaginary. At ζ = 0 the longitudinal modes have their shift for that direction."], "values": {"has_imaginary_modes": false, "highest_frequency_cm-1": 586, "optical_frequencies_at_gamma_cm-1": [67, 72, 72, 84, 84, 85, 85, 96, 96, 96, 102, 102, 106, 111, 112, 123, 124, 159, 159, 163, 163, 168, 168, 194, 194, 237, 247, 263, 271, 361, 361, 386, 386, 533, 533, 546, 546, 573, 575], "highest_longitudinal_frequency_at_gamma_cm-1": 583, "frequencies_at_zone_boundary_cm-1": {"M": [36, 47, 47, 50, 54, 68, 76, 78, 81, 84, 93, 95, 101, 102, 105, 107, 119, 120, 121, 127, 158, 164, 167, 174, 174, 190, 190, 191, 256, 260, 263, 266, 362, 387, 399, 414, 529, 531, 550, 570, 582, 586], "A": [51, 51, 51, 51, 67, 67, 67, 67, 88, 88, 97, 97, 109, 109, 112, 112, 112, 112, 148, 148, 169, 169, 169, 169, 239, 239, 239, 239, 257, 257, 337, 337, 386, 386, 386, 386, 530, 530, 530, 530, 575, 575], "L": [54, 54, 59, 59, 63, 63, 73, 73, 78, 78, 82, 82, 98, 98, 110, 110, 133, 133, 144, 144, 169, 169, 181, 181, 240, 240, 263, 263, 269, 269, 291, 291, 390, 390, 408, 408, 529, 529, 534, 534, 583, 583]}, "dispersion_cm-1": {"(ζ, 0, 0)": {"ζ = 0": [0, 0, 0, 67, 72, 72, 84, 84, 85, 85, 96, 96, 96, 102, 103, 105, 111, 113, 123, 124, 159, 159, 163, 163, 168, 194, 194, 203, 237, 247, 263, 271, 361, 387, 387, 429, 533, 533, 546, 573, 575, 583], "ζ = 1/4*": [23, 25, 39, 55, 69, 73, 76, 80, 83, 89, 93, 93, 96, 100, 106, 110, 115, 116, 122, 125, 159, 160, 164, 171, 176, 185, 192, 199, 245, 253, 265, 269, 361, 386, 391, 424, 529, 532, 549, 571, 579, 586], "ζ = 1/2": [36, 47, 47, 50, 54, 68, 76, 78, 81, 84, 93, 95, 101, 102, 105, 107, 119, 120, 121, 127, 158, 164, 167, 174, 174, 190, 190, 191, 256, 260, 263, 266, 362, 387, 399, 414, 529, 531, 550, 570, 582, 586]}, "(ζ, ζ, 0)": {"ζ = 0": [0, 0, 0, 67, 72, 72, 84, 84, 85, 85, 96, 96, 96, 102, 103, 105, 111, 113, 123, 124, 159, 159, 163, 163, 168, 194, 194, 203, 237, 247, 263, 271, 361, 387, 387, 429, 533, 533, 546, 573, 575, 583], "ζ = 1/3*": [41, 41, 51, 53, 53, 57, 78, 79, 79, 88, 95, 95, 98, 99, 99, 106, 120, 120, 126, 126, 157, 169, 169, 177, 183, 184, 184, 188, 261, 261, 263, 263, 364, 385, 406, 406, 524, 543, 543, 571, 584, 584], "ζ = 1/2": [36, 47, 47, 50, 54, 68, 76, 78, 81, 84, 93, 95, 101, 102, 105, 107, 119, 120, 121, 127, 158, 164, 167, 174, 174, 190, 190, 191, 256, 260, 263, 266, 362, 387, 399, 414, 529, 531, 550, 570, 582, 586]}, "(0, 0, ζ)": {"ζ = 0": [0, 0, 0, 67, 72, 72, 84, 84, 85, 85, 96, 96, 96, 102, 102, 105, 111, 123, 124, 158, 159, 159, 163, 163, 168, 168, 194, 194, 237, 263, 271, 360, 361, 361, 387, 387, 533, 533, 546, 546, 573, 575], "ζ = 1/4*": [27, 27, 58, 64, 64, 73, 74, 74, 77, 77, 99, 105, 105, 105, 109, 109, 110, 121, 131, 156, 165, 165, 169, 169, 203, 203, 221, 221, 244, 262, 295, 357, 371, 371, 388, 388, 530, 530, 540, 540, 574, 575], "ζ = 1/2": [51, 51, 51, 51, 67, 67, 67, 67, 88, 88, 97, 97, 109, 109, 112, 112, 112, 112, 148, 148, 169, 169, 169, 169, 239, 239, 239, 239, 257, 257, 337, 337, 386, 386, 386, 386, 530, 530, 530, 530, 575, 575]}}, "density_of_states": {"bin_width_cm-1": 40, "percent_of_modes": [3, 18, 19, 9, 12, 5, 9, 2, 0, 6, 3, 0, 0, 9, 6]}, "mean_frequency_cm-1": 221, "mean_frequency_by_element_cm-1": {"Ba": 93, "Ga": 207, "N": 353}, "debye_temperature_of_the_mean_frequency_K": 424, "widest_gap_cm-1": 95, "branch_groups": [{"branches": 36, "range_cm-1": [0, 429], "kinetic_energy_percent": {"Ba": 50, "N": 35, "Ga": 15}}, {"branches": 6, "range_cm-1": [524, 586], "kinetic_energy_percent": {"N": 87, "Ga": 12}}], "zero_point_energy_meV_per_atom": 41.1, "vibrational_free_energy_meV_per_atom": {"50 K": 40, "100 K": 36, "200 K": 17, "298 K": -12, "600 K": -141, "1000 K": -371}, "vibrational_entropy_J_per_K_mol_atoms": {"50 K": 4.7, "100 K": 12.3, "200 K": 24.0, "298 K": 32.3, "600 K": 48.6, "1000 K": 61.0}, "isochoric_heat_capacity_J_per_K_mol_atoms": {"50 K": 7.9, "100 K": 14.0, "200 K": 19.6, "298 K": 22.0, "600 K": 24.1, "1000 K": 24.6}, "isochoric_specific_heat_at_298_K_J_per_g_K": 0.294, "mean_on_site_force_constant_N_per_m": {"Ba": 85, "Ga": 260, "N": 122}, "rms_displacement_along_one_axis_at_298_K_Å": {"Ba": 0.106, "Ga": 0.097, "N": 0.116}, "rms_displacement_along_one_axis_at_0_K_Å": {"Ba": 0.04, "Ga": 0.042, "N": 0.067}, "rms_displacement_by_axis_at_298_K_Å": {"Ba": {"c": 0.103, "perpendicular to c": 0.108}, "Ga": {"c": 0.094, "perpendicular to c": 0.098}, "N": {"c": 0.127, "perpendicular to c": 0.111}}}, "structure": {"cell": {"a": 8.013, "c": 5.764}, "sites": [["Ba", "6h", 0.3615, 0.0691, 0.25], ["Ga", "2c", "1/3", "2/3", 0.25], ["N", "6h", 0.1085, 0.6914, 0.25]], "relaxed_in": "r²SCAN", "starting_structure": "a calculated one from the Materials Project"}, "ground_state": {"method": "r²SCAN", "program": "dft", "energy_above_hull_meV_per_atom": 0, "magnetic_order": "none"}, "notes_on_the_results": {"notes": ["The zone's boundary is listed only where a wave doubles the cell. The softest mode there has 83% of its kinetic energy on Ba, and moves the atoms mostly perpendicular to c.", "The remaining notes are on the crystal's structure and ground state.", "At its size, the gap in r²SCAN is typically 20 to 40% too narrow, by our tests, and can be under half the real one."]}, "run_times": {"this_property": ["r²SCAN single point (14 atoms, 288 k-points): 26 s on 4 vCPUs (AMD EPYC).", "r²SCAN single point, 39 runs: from 27 s (14 atoms, 288 k-points) to 79 s (28 atoms, 144 k-points) on 16 vCPUs (AMD EPYC), summing to 35 min.", "r²SCAN DFPT permittivity and Born charges with their ground state (14 atoms, 175 k-points, further k-points of its own for the field's response): 61 s on 16 vCPUs (AMD EPYC).", "phonopy, phonon spectrum and thermal properties from given force constants (14 atoms): 3 s on 4 vCPUs (AMD EPYC).", "phonopy, phonon density of states from given force constants (14 atoms): 2 s on 4 vCPUs (AMD EPYC).", "phonopy, phonon dispersion from given force constants (14 atoms): 1 s on 4 vCPUs (AMD EPYC).", "Together these used 9.5 vCPU-hours."]}}